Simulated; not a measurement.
{"material": "amorphous Ti₈₅Bi₈Si₇ oxide", "nominal_atomic_percent": {"Bi": 2.7, "O": 66.22, "Si": 2.36, "Ti": 28.72}, "how_its_cells_were_made": "The learned potential PET-MAD-S 1.6 cooled 6 melts of about 100 atoms (starting temperature 3000 to 3200 K) at 66 to 69 K/ps, with its pressure corrected to DFT's, to 45% of their starting temperature, and then to 300 K in a few ps. VASP, in r²SCAN+rVV10 without spin, then relaxed each glass's atoms and volume at 0 K. Springs kept the hot anions from pairing. So fast a quench leaves more disorder than a real glass has, and the composition may really crystallise or unmix.", "cell": "Number 6 of 6. One cell's values scatter about the glass's.", "atoms_in_the_cell": {"Bi": 2, "O": 65, "Si": 2, "Ti": 29}, "structure": {"method": "A learned potential's quench, last relaxed in r²SCAN+rVV10 by our DFT code.", "cubic_cell_side_angstrom": 10.469, "positions_angstrom": {"Bi": [[9.49, 3.9, 4.36], [2.87, 2.81, 2.83]], "O": [[0.7, 6.36, 4.48], [9.0, 10.28, 1.68], [8.98, 8.03, 5.83], [3.94, 8.6, 6.77], [4.85, 8.18, 9.61], [7.53, 0.59, 10.08], [5.54, 5.53, 9.48], [2.56, 6.31, 9.11], [7.35, 1.99, 7.79], [3.73, 0.56, 2.69], [3.24, 1.82, 4.87], [7.63, 7.67, 3.06], [4.78, 2.6, 7.45], [7.31, 3.33, 5.34], [3.59, 5.09, 1.24], [0.62, 8.91, 3.03], [2.64, 7.31, 2.49], [5.41, 9.83, 1.19], [7.53, 8.56, 0.13], [5.97, 5.98, 4.77], [6.75, 3.43, 10.05], [8.67, 4.28, 8.2], [8.01, 5.83, 0.28], [10.28, 6.97, 8.19], [1.35, 2.51, 7.06], [4.82, 0.53, 9.46], [4.57, 2.38, 1.06], [0.77, 5.07, 6.67], [0.56, 0.07, 6.71], [0.85, 6.1, 0.38], [3.33, 6.64, 4.73], [8.26, 0.32, 5.91], [6.91, 10.33, 3.43], [0.62, 1.2, 2.15], [4.18, 4.48, 3.71], [1.32, 7.95, 6.12], [6.49, 4.51, 7.41], [0.93, 3.8, 9.36], [8.84, 5.61, 5.67], [7.89, 5.17, 3.35], [9.35, 2.81, 6.4], [9.8, 2.01, 8.77], [2.41, 1.56, 10.34], [9.2, 2.39, 0.87], [1.38, 3.56, 1.24], [3.71, 3.91, 9.43], [6.36, 9.75, 7.94], [5.9, 2.37, 3.6], [10.44, 8.47, 0.24], [1.54, 3.86, 4.31], [2.52, 9.63, 4.84], [5.51, 7.1, 1.91], [9.0, 9.74, 8.3], [6.59, 8.1, 5.79], [7.54, 7.16, 8.17], [0.17, 0.33, 10.31], [8.75, 1.85, 3.48], [2.09, 8.73, 8.54], [2.56, 9.66, 0.86], [4.6, 6.35, 7.23], [4.86, 8.75, 3.96], [5.55, 0.6, 5.63], [6.05, 4.62, 1.92], [3.3, 4.31, 6.53], [3.38, 0.56, 7.19]], "Si": [[9.43, 1.32, 2.11], [7.73, 3.42, 6.98]], "Ti": [[7.32, 5.54, 9.03], [8.05, 2.23, 9.69], [9.45, 0.78, 7.19], [6.11, 8.9, 2.64], [0.94, 7.38, 9.5], [0.71, 2.15, 0.0], [0.89, 9.8, 1.4], [0.12, 3.66, 7.75], [3.7, 7.6, 8.41], [2.07, 4.85, 0.05], [7.1, 1.17, 4.59], [5.08, 3.94, 0.33], [6.05, 4.11, 3.8], [5.25, 0.8, 7.56], [4.01, 6.23, 2.67], [4.01, 0.11, 4.37], [4.67, 4.53, 7.93], [2.13, 5.19, 5.29], [6.08, 9.49, 9.93], [7.69, 6.83, 4.77], [2.08, 9.56, 6.82], [4.85, 7.38, 5.67], [8.99, 9.66, 10.34], [7.76, 8.67, 7.22], [3.05, 2.37, 6.57], [3.82, 0.62, 0.61], [7.2, 6.13, 1.84], [1.69, 7.95, 4.04], [10.32, 6.82, 6.32]]}}, "density": {"method": "The volume that VASP's r²SCAN+rVV10 gave after the learned potential's quench.", "known_error": "It was 4% from the measured density (root mean square) in 45 oxide glasses and dense films.", "g_per_cm3": 4.2}, "thermal_conductivity": {"method": "Calculated by the harmonic theory of Allen and Feldman, in r²SCAN+rVV10 without spin, by our plane-wave PAW DFT code. That relaxed the cell's atoms again at its volume, to 0.003 eV/Å, and found its force constants by perturbation theory, at 500 eV and Γ. They were interpolated to 4×4×4 wavevectors, with the long-ranged forces of the Born charges. A mode's diffusivity sums its couplings to the others by the heat flux, and we gave that sum's delta function a Gaussian's standard deviation of 1.3 meV, which is four spacings of the lower half of the modes. The modes have Bose–Einstein statistics, and the structure is frozen at every temperature. Anharmonicity, the long free paths of sound waves, any electrons' heat and a film's interfaces are left out.", "known_error": "It usually reads low, and it failed its check on films. For about 55 bulk oxide glasses at room temperature, it gave a median 0.8 of the measured value, and 0.65 to 1.1 for eight in ten. About a quarter of those were measured as diffusivities, which we multiplied by our own heat capacities. For 19 oxide and nitride films the median was 0.8 too, but that range was 0.5 to 1.6, and it predicted the changes between one laboratory's films no better than assuming none. In–Zn and In–Ga–Zn oxides read 0.45 to 0.75, and no oxide of Hf or Zr could be checked. Other temperatures are nearly unchecked, and the cold values can be much lower still, as Si₃N₄'s was at 100 K.", "at_300_k_w_per_m_k": 1.08, "along_x_y_and_z_at_300_k_w_per_m_k": [1.1, 1.13, 1.01], "by_temperature_w_per_m_k": {"100 K": 0.464, "150 K": 0.694, "200 K": 0.865, "250 K": 0.989, "300 K": 1.08, "400 K": 1.19, "500 K": 1.26, "600 K": 1.3}}, "dielectric_response": {"method": "Perturbation theory in r²SCAN+rVV10 by our DFT code, on a shifted 2×2×2 mesh, with the ions' part from the harmonic modes at Γ. One soft mode can dominate that part in a cell.", "known_error": "These weren't themselves checked against measurements. In 356 oxide cells both constants were a median 2% above those of a method in VASP, whose static constant erred by about 25% against measured oxides. That one was 1.6 to 1.8 times too high for five of nine films with much La or Zr, and only 0.4 to 0.6 of the four highest measured constants, those of Nb₂O₅, SrTa₂O₆, LaLuO₃ and a bismuth borate.", "electronic_dielectric_constant": 5.4, "static_dielectric_constant": 30.3, "mean_born_charges_e": {"Bi": 4.85, "O": -2.63, "Si": 3.65, "Ti": 5.31}}, "run_times": ["r²SCAN+rVV10 relaxation, perturbation theory with a field and Allen–Feldman sums in our DFT code (98 atoms): 505 s on 16 vCPUs (AMD EPYC)."]}